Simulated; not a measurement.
{"formula": "Cs2Li2TiO4", "space_group": "P-1", "property": "phonon spectrum", "method": {"name": "harmonic phonons by finite displacements in r²SCAN", "program": "The DFT code for the forces and phonopy 4.13 for the interpolation, with our own scripts for the force constants and sums", "known_error": "In our tests of r²SCAN on insulators without moments, the highest optical frequency at Γ, without any longitudinal shift, was typically 1.3% from the measured one (91 crystals) and the entropy at 298 K 1.2% (62), with nine in ten within about 6 and 4%, but one soft polar mode was 30% too low."}, "notes": ["The force constants are from frozen waves at 8 distinct wavevectors, on a superlattice that is at least 11 Å across.", "The LO–TO splitting is from Born charges and ε∞ found by perturbation theory with r²SCAN.", "The optical frequencies at Γ are without the shift of the longitudinal modes.", "The sums over the modes are given whether or not the crystal survives to each temperature, and leave out anharmonicity and thermal expansion.", "An instability between the calculated wavevectors could be missed, as could a weak one to a uniform strain.", "The Debye temperature is that of a Debye spectrum with the same mean frequency, and can lie far from the usual one, which rests on the sound waves.", "The dispersion's lines are in the reciprocal axes of the conventional cell, and run from Γ up to the wave that doubles the primitive cell. A point with * is interpolated, which is least sure for the lowest branches, and can make a real mode imaginary. At ζ = 0 the longitudinal modes have their shift for that direction.", "Wavevectors q are in the reciprocal axes of the conventional cell.", "The remaining notes are on the crystal's structure and ground state.", "In a wide-gap oxide of Ti, V, Nb, Ta, Mo or W, the gap in r²SCAN is typically 0 to 15% below the measured edge of absorption, by our tests."], "values": {"has_imaginary_modes": false, "highest_frequency_cm-1": 799, "optical_frequencies_at_gamma_cm-1": [49, 51, 55, 59, 67, 68, 71, 80, 91, 97, 104, 106, 116, 133, 155, 158, 165, 178, 184, 190, 221, 249, 269, 286, 301, 304, 317, 319, 335, 352, 352, 372, 376, 391, 403, 420, 435, 451, 474, 486, 534, 537, 576, 648, 671, 677, 697, 716, 734, 762, 774], "highest_longitudinal_frequency_at_gamma_cm-1": 799, "frequencies_at_zone_boundary_cm-1": {"q = (1/2, 1/2, 0)": [27, 35, 42, 51, 54, 54, 64, 71, 79, 82, 87, 94, 112, 114, 125, 133, 143, 166, 173, 173, 188, 207, 210, 222, 245, 273, 283, 294, 304, 313, 318, 329, 338, 354, 369, 378, 393, 410, 412, 441, 443, 465, 512, 530, 541, 575, 670, 684, 686, 711, 723, 730, 770, 777], "q = (1/2, 1/2, 1/2)": [34, 38, 46, 48, 52, 55, 65, 70, 78, 83, 87, 96, 104, 116, 129, 139, 149, 153, 171, 175, 180, 210, 211, 220, 252, 272, 282, 293, 301, 309, 320, 327, 334, 353, 374, 377, 399, 409, 415, 442, 444, 463, 512, 528, 540, 577, 669, 679, 686, 718, 719, 736, 772, 772], "q = (0, 1/2, 1/2)": [34, 38, 49, 49, 54, 57, 61, 68, 77, 81, 86, 89, 97, 103, 116, 132, 156, 159, 169, 176, 184, 194, 205, 226, 234, 272, 277, 282, 310, 311, 326, 337, 343, 361, 364, 382, 391, 398, 421, 434, 444, 480, 491, 528, 546, 578, 656, 670, 697, 703, 731, 746, 774, 781], "q = (0, 0, 1/2)": [35, 39, 39, 41, 48, 51, 57, 64, 68, 74, 86, 87, 95, 104, 118, 120, 132, 158, 160, 164, 176, 179, 195, 230, 251, 268, 285, 301, 305, 317, 320, 337, 352, 352, 372, 376, 391, 401, 420, 441, 452, 474, 489, 535, 562, 576, 648, 676, 697, 698, 736, 750, 776, 790], "q = (0, 1/2, 0)": [37, 42, 44, 48, 54, 54, 60, 71, 73, 79, 86, 93, 98, 114, 115, 130, 145, 154, 166, 172, 186, 199, 204, 228, 236, 275, 284, 288, 302, 309, 326, 335, 342, 359, 366, 381, 391, 398, 423, 432, 443, 481, 491, 525, 546, 574, 656, 675, 699, 702, 729, 755, 767, 779], "q = (1/2, 0, 0)": [37, 40, 48, 48, 54, 56, 66, 69, 74, 86, 87, 98, 103, 106, 107, 142, 146, 146, 151, 177, 181, 197, 207, 216, 251, 273, 288, 289, 304, 312, 326, 340, 346, 361, 368, 384, 392, 399, 400, 431, 460, 483, 493, 516, 556, 576, 668, 675, 684, 713, 720, 763, 767, 768], "q = (1/2, 0, 1/2)": [39, 40, 48, 51, 53, 59, 60, 64, 78, 85, 91, 92, 100, 110, 110, 137, 142, 148, 152, 173, 184, 199, 208, 216, 250, 273, 282, 290, 296, 312, 324, 339, 352, 361, 372, 383, 393, 397, 401, 431, 460, 484, 502, 517, 557, 577, 666, 672, 676, 704, 729, 753, 770, 774]}, "dispersion_cm-1": {"(ζ, 0, 0)": {"ζ = 0": [0, 0, 0, 49, 51, 56, 59, 68, 69, 71, 80, 96, 98, 106, 116, 127, 133, 155, 158, 165, 178, 186, 192, 221, 257, 269, 286, 301, 304, 319, 320, 336, 352, 353, 372, 389, 391, 406, 420, 435, 451, 486, 492, 534, 545, 576, 669, 677, 680, 697, 734, 761, 769, 774], "ζ = 1/4*": [27, 32, 45, 51, 55, 56, 57, 63, 70, 79, 84, 96, 99, 107, 114, 134, 143, 157, 158, 165, 175, 184, 200, 220, 256, 269, 286, 299, 302, 314, 325, 339, 347, 362, 369, 385, 396, 401, 405, 435, 456, 485, 492, 523, 552, 576, 668, 675, 682, 705, 730, 761, 763, 776], "ζ = 1/2": [37, 40, 48, 48, 54, 56, 66, 69, 74, 86, 87, 98, 103, 106, 107, 142, 146, 146, 151, 177, 181, 197, 207, 216, 251, 273, 288, 289, 304, 312, 326, 340, 346, 361, 368, 384, 392, 399, 400, 431, 460, 483, 493, 516, 556, 576, 668, 675, 684, 713, 720, 763, 767, 768]}, "(0, ζ, 0)": {"ζ = 0": [0, 0, 0, 49, 51, 55, 59, 67, 68, 71, 80, 91, 104, 106, 116, 123, 133, 155, 158, 165, 178, 187, 196, 221, 257, 269, 286, 301, 304, 317, 319, 336, 352, 358, 372, 377, 391, 404, 420, 445, 451, 475, 496, 534, 541, 576, 664, 677, 678, 697, 734, 762, 773, 774], "ζ = 1/4*": [26, 30, 45, 46, 53, 54, 59, 61, 71, 78, 82, 92, 105, 106, 116, 126, 140, 158, 164, 169, 178, 192, 200, 221, 246, 272, 281, 297, 301, 318, 326, 334, 349, 357, 369, 376, 392, 401, 421, 437, 448, 478, 493, 529, 544, 575, 659, 676, 692, 698, 732, 760, 765, 779], "ζ = 1/2": [37, 42, 44, 48, 54, 54, 60, 71, 73, 79, 86, 93, 98, 114, 115, 130, 145, 154, 166, 172, 186, 199, 204, 228, 236, 275, 284, 288, 302, 309, 326, 335, 342, 359, 366, 381, 391, 398, 423, 432, 443, 481, 491, 525, 546, 574, 656, 675, 699, 702, 729, 755, 767, 779]}, "(0, 0, ζ)": {"ζ = 0": [0, 0, 0, 49, 51, 56, 59, 68, 70, 80, 80, 97, 99, 106, 116, 120, 133, 155, 161, 165, 178, 184, 191, 221, 250, 269, 286, 301, 304, 317, 319, 337, 352, 353, 372, 377, 391, 403, 420, 441, 451, 475, 489, 534, 562, 576, 648, 677, 697, 699, 734, 751, 774, 791], "ζ = 1/4*": [20, 22, 29, 48, 50, 53, 58, 66, 70, 76, 82, 91, 102, 107, 114, 120, 132, 157, 161, 164, 177, 181, 193, 226, 250, 268, 286, 301, 304, 317, 320, 337, 352, 353, 372, 376, 391, 402, 420, 441, 451, 474, 489, 534, 562, 576, 648, 676, 697, 698, 735, 751, 775, 790], "ζ = 1/2": [35, 39, 39, 41, 48, 51, 57, 64, 68, 74, 86, 87, 95, 104, 118, 120, 132, 158, 160, 164, 176, 179, 195, 230, 251, 268, 285, 301, 305, 317, 320, 337, 352, 352, 372, 376, 391, 401, 420, 441, 452, 474, 489, 535, 562, 576, 648, 676, 697, 698, 736, 750, 776, 790]}}, "density_of_states": {"bin_width_cm-1": 40, "percent_of_modes": [3, 14, 10, 6, 7, 4, 4, 7, 7, 7, 4, 4, 2, 3, 2, 0, 4, 4, 4, 4]}, "mean_frequency_cm-1": 313, "mean_frequency_by_element_cm-1": {"Cs": 69, "Li": 415, "Ti": 376, "O": 370}, "debye_temperature_of_the_mean_frequency_K": 601, "widest_gap_cm-1": 68, "branch_groups": [{"branches": 39, "range_cm-1": [0, 423], "kinetic_energy_percent": {"O": 44, "Cs": 31, "Li": 16}}, {"branches": 6, "range_cm-1": [431, 566], "kinetic_energy_percent": {"Li": 79, "O": 19}}, {"branches": 1, "range_cm-1": [574, 580], "kinetic_energy_percent": {"Li": 80, "O": 18}}, {"branches": 8, "range_cm-1": [648, 799], "kinetic_energy_percent": {"O": 70, "Ti": 25}}], "zero_point_energy_meV_per_atom": 58.3, "vibrational_free_energy_meV_per_atom": {"50 K": 58, "100 K": 54, "200 K": 39, "298 K": 16, "600 K": -91, "1000 K": -289}, "vibrational_entropy_J_per_K_mol_atoms": {"50 K": 3.9, "100 K": 9.4, "200 K": 18.7, "298 K": 26.0, "600 K": 41.3, "1000 K": 53.5}, "isochoric_heat_capacity_J_per_K_mol_atoms": {"50 K": 5.8, "100 K": 10.4, "200 K": 16.6, "298 K": 19.9, "600 K": 23.3, "1000 K": 24.3}, "isochoric_specific_heat_at_298_K_J_per_g_K": 0.456, "mean_on_site_force_constant_N_per_m": {"Cs": 46, "Li": 77, "Ti": 585, "O": 175}, "rms_displacement_along_one_axis_at_298_K_Å": {"Cs": 0.14, "Li": 0.125, "Ti": 0.093, "O": 0.123}, "rms_displacement_along_one_axis_at_0_K_Å": {"Cs": 0.047, "Li": 0.083, "Ti": 0.042, "O": 0.066}, "rms_displacement_by_axis_at_298_K_Å": {"Cs": {"a": 0.132, "b": 0.133, "c": 0.145}, "Li": {"a": 0.122, "b": 0.118, "c": 0.131}, "Ti": {"a": 0.085, "b": 0.088, "c": 0.103}, "O": {"a": 0.114, "b": 0.122, "c": 0.129}}}, "structure": {"cell": {"a": 5.795, "b": 5.903, "c": 9.387, "alpha": 83.46, "beta": 74.31, "gamma": 86.66}, "sites": [["Cs", "2i", 0.0308, 0.1474, 0.2831], ["Cs", "2i", 0.2831, 0.7262, 0.0147], ["Li", "2i", 0.1932, 0.5846, 0.4248], ["Li", "2i", 0.4299, 0.1793, 0.4402], ["Ti", "2i", 0.36, 0.3189, 0.7099], ["O", "2i", 0.13, 0.3619, 0.6047], ["O", "2i", 0.2389, 0.2047, 0.8987], ["O", "2i", 0.4038, 0.8626, 0.4021], ["O", "2i", 0.4767, 0.4265, 0.291]], "relaxed_in": "r²SCAN", "starting_structure": "a calculated one from the Materials Project"}, "ground_state": {"method": "r²SCAN", "program": "dft", "energy_above_hull_meV_per_atom": 0, "magnetic_order": "none"}, "notes_on_the_results": {"notes": ["The zone's boundary is listed only where a wave doubles the cell. The softest mode there has 87% of its kinetic energy on Cs. Cs moves furthest."]}, "run_times": {"this_property": ["r²SCAN single point, 55 runs (18 atoms, 48 k-points): 20 to 29 s each on 4 vCPUs (AMD EPYC), summing to 22 min.", "r²SCAN single point, 189 runs (36 atoms, 24 k-points): 12 to 29 s each on 16 vCPUs, summing to 51 min.", "r²SCAN DFPT permittivity and Born charges with their ground state (18 atoms, 36 k-points, further k-points of its own for the field's response): 16 s on 16 vCPUs (AMD EPYC).", "phonopy, phonon spectrum and thermal properties from given force constants (18 atoms): 7 s on 4 vCPUs (AMD EPYC).", "phonopy, phonon density of states from given force constants (18 atoms): 4 s on 4 vCPUs (AMD EPYC).", "phonopy, phonon dispersion from given force constants (18 atoms): 2 s on 4 vCPUs (AMD EPYC).", "Together these used 15 vCPU-hours."]}}